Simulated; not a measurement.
{"formula": "PbTcF6", "space_group": "C2/m", "property": "electric field gradients and quadrupole couplings", "method": {"name": "r²SCAN", "program": "dft", "known_error": "In our tests on 74 crystals, none a known magnet or with a U, 83 quadrupole couplings lay typically 10% from the measured ones, but small ones can be far off, and in four salts with nearly degenerate d orbitals Fe's Mössbauer splittings were mostly 1.6 to 3 times too large."}, "notes": ["The gradients are for atoms at rest. Vzz is the tensor's principal value of largest size. A coupling is the size of eQVzz/h, for the isotope's tabulated quadrupole moment Q (Stone, IAEA, INDC(NDS)-0833, 2021). A site's number counts its element's sites in the structure's order.", "Spin–orbit coupling is left out, which can move the gradients at and beside Pb. In our tests it moved some heavy elements' by next to nothing, and Bi's in Bi₂Se₃ by over half.", "We haven't compared a gradient at Pb with measurement, so the known error doesn't cover it.", "The gradients are those of the magnetic state, whose order, uneven filling of the orbitals or slight distortion can give a site a gradient or an asymmetry that the structure's symmetry forbids. Where it makes a site's atoms differ, the largest is given. An NQR line leaves out the hyperfine field of that order, which would split it.", "The remaining notes are on the crystal's structure and ground state.", "With spin–orbit coupling a gap in r²SCAN is usually too narrow, so it needn't be nearer the real one than the gap without.", "r²SCAN can choose the wrong magnetic order, or give one to a crystal that really has none."], "caution": "The crystal's structure or ground state is in some doubt; see the notes after the results.", "structure": {"cell": {"a": 9.702, "b": 6.224, "c": 5.819, "beta": 122.89}, "sites": [["Pb", "2a", 0, 0, 0], ["Tc", "2d", 0, 0.5, 0.5], ["F", "4i", 0.278, 0, 0.4206], ["F", "8j", 0.0644, 0.28, 0.7769]], "relaxed_in": "r²SCAN", "starting_structure": "a calculated one from the Alexandria database"}, "values": {"sites": {"Pb": {"Vzz_1e21_V_per_m2": 5.17, "asymmetry": 0.52}, "Tc": {"Vzz_1e21_V_per_m2": -0.46, "asymmetry": 0.59, "Vzz_axis": "at 30° to its shortest bond (to F)", "isotope": "99Tc", "quadrupole_coupling_size_MHz": 1.45, "highest_NQR_line_MHz": 0.234}, "F1": {"Vzz_1e21_V_per_m2": 11.2, "asymmetry": 0.22}, "F2": {"Vzz_1e21_V_per_m2": 12.2, "asymmetry": 0.07}}}, "ground_state": {"method": "r²SCAN", "program": "dft", "energy_above_hull_meV_per_atom": 0, "magnetic_order": "antiferromagnetic"}, "notes_on_the_results": {"notes": ["By Löwdin's projections, Tc's d orbitals hold 4.75 electrons, and dxy + dx²−y² − (dxz + dyz)/2 − dz² is 0.00, with z along the axis of Vzz. These counts move charge from anions to cations, so they compare only between sites with like neighbours, and to about 0.03 electron. A positive imbalance makes Vzz more positive, but uneven p orbitals, which aren't counted, often outweigh it.", "The remaining notes are on the crystal's structure and ground state.", "Without a U, the gap in r²SCAN of a compound with moments on an open d shell can be several times too narrow."]}, "run_times": {"this_property": ["r²SCAN single point with electric field gradients (16 atoms, 147 k-points, spin-polarised): 24 s on 16 vCPUs (Intel Xeon).", "r²SCAN single point (16 atoms, 147 k-points, spin-polarised): 62 s on 16 vCPUs (Intel Xeon).", "Together these used 23 vCPU-minutes."]}}